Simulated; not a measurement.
{"formula": "Mg2Ag7ZnSb2", "space_group": "Cmmm", "property": "orbital make-up of the electronic states", "method": {"name": "r²SCAN, with Löwdin's projections of the states", "program": "our DFT code", "known_error": "In our tests on 61 crystals, our DFT code and VASP agreed within 0.05 eV on a centre and 1 point on a share nine times in ten, but another choice of orbitals often changes a share by 10 to 60% of itself, and typically moves a centre by 0.1 eV, or by 0.3 for an early metal's d and 0.7 for a metal's p."}, "notes": ["Our DFT code projects the states on free atoms' orbitals, made orthogonal by Löwdin's method, and our own script averages over energy, so counts and shares are approximate.", "A shell's centre is the mean energy of the middle 80% of its filled states, over all its element's atoms, and its marks are the means around their 10% and 90% points. Its count includes its share of the bonds, so a formally empty shell has one too.", "In our tests against measurement (in arXiv:1505.05245 and arXiv:2007.11150), r²SCAN put the d states of Zn and Cd 1.6 to 3.2 eV too high.", "Energies are from the Fermi level, and states are counted down to −12 eV, or −17 for Zn 3d, Sb 5s and Sb 5p. A shell may have gaps between its marks, so its centre is a mean and needn't be a level. Weight in a distant band can pull a mark far out, and the centre too.", "Densities of states are of both spins, and are converged to about 5%, except beside narrow peaks and in dips. Those at the Fermi level are averaged over about 0.1 eV, so beside a steep edge they take in its tail.", "These states are calculated without spin–orbit coupling, which would split Sb 5p."], "caution": "Some of these results are doubtful; see the notes after them.", "values": {"filled_shells": {"Ag 4d": {"electrons_per_atom": 9.9, "centre_eV": -4.91, "lower_mark_eV": -6.0, "upper_mark_eV": -3.7}, "Zn 3d": {"electrons_per_atom": 10.0, "centre_eV": -7.57, "lower_mark_eV": -7.6, "upper_mark_eV": -7.0}, "Sb 5s": {"electrons_per_atom": 1.8, "centre_eV": -9.41, "lower_mark_eV": -10.6, "upper_mark_eV": -3.4}, "Sb 5p": {"electrons_per_atom": 4.4, "centre_eV": -2.93, "lower_mark_eV": -5.9, "upper_mark_eV": -0.5}}, "states_at_the_fermi_level_per_eV_per_atom": 0.31, "mean_states_per_eV_per_atom_in_ranges_from_the_fermi_level": {"−1.5 to 0 eV": 0.36, "−0.3 to 0 eV": 0.32, "0 to 0.3 eV": 0.23, "0 to 1.5 eV": 0.21}, "shares_at_the_fermi_level_percent": {"Sb 5p": 40, "Ag 4d": 8, "Sb 5s": 2, "the rest": 50}, "states_at_the_fermi_level_per_eV_per_atom_of_its_element": {"Ag 4d": 0.045, "Zn 3d": 0.007, "Sb 5s": 0.028, "Sb 5p": 0.75}}, "structure": {"cell": {"a": 5.872, "b": 6.016, "c": 13.094}, "sites": [["Mg", "4k", 0, 0, 0.3103], ["Ag", "2a", 0, 0, 0], ["Ag", "4h", 0.2421, 0, 0.5], ["Ag", "8m", 0.25, 0.25, 0.1468], ["Zn", "2b", 0.5, 0, 0], ["Sb", "4l", 0, 0.5, 0.3116]], "relaxed_in": "r²SCAN", "starting_structure": "a calculated one from the Alexandria database"}, "ground_state": {"method": "r²SCAN", "program": "our DFT code", "energy_above_hull_meV_per_atom": 103, "magnetic_order": "none"}, "notes_on_the_results": {"notes": ["Within 1.5 eV of the Fermi level the density of states, per eV and atom and averaged over about 0.1 eV, is highest (0.43) at −0.70 eV. Within 1.5 eV of the Fermi level it is lowest (0.13) at +0.50 eV.", "The rest of the states lies in shells that aren't named, such as most elements' outer s, or in no orbital, as between the atoms. At the Fermi level it is so large that the named shells are a poor description. Most metals' empty p shells aren't projected on, so their neighbours' counts and shares take in part of that weight."]}, "run_times": {"this_property": ["Our DFT code, r²SCAN single point with density of states (12 atoms, 243 k-points, 1,280-point k-mesh for the density of states): 54 s on 16 vCPUs (Intel Xeon)."]}}